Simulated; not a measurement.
{"property": "core-level binding energies and their shifts (XPS)", "surface": "hydroxylated rutile SnO₂(110), with 4.7 terminal OH and 4.7 bridging OH per nm²", "species": "What this step leaves on the surface.", "step": "First ligand exchange, on hydroxylated rutile SnO₂(110), with 4.7 terminal OH and 4.7 bridging OH per nm²: MoO₂Cl₂ binds at O–H and loses Cl as HCl", "equation": "O–H* + MoO₂Cl₂ → O–MoO₂Cl* + HCl", "notation": "A star marks what is bound to the surface.", "molecules": ["MoO₂Cl₂, dichlorodioxomolybdenum", "HCl, hydrogen chloride"], "structure_from": "r²SCAN+rVV10 in our DFT code relaxed it, after a search with a learned potential. In that functional the step's energy is -0.32 eV, where a negative one is downhill. That doesn't show that the step occurs, and the product may have lower forms.", "series": ["Core levels after a step on several surfaces: MoO₂Cl₂ binds at X–H and loses Cl as HCl, changing the surface"], "slab": "The slab was cut from the bulk crystal, with 4 trilayers, of which the lowest 2 are held. Water was split on it, at places that were sought with the learned potential PET-MAD and ranked in r²SCAN+rVV10. Its back has the same ending, which is held too. Here its cell has 110 O, 48 Sn, 23 H, Mo and Cl in all, on 1.29 nm², which makes 0.78 of the added species per nm². Binding on this face changes with the number of layers. On the bare slab, split water is bound about 0.1 eV (6%) more weakly than with five or six.", "definition": "A binding energy is the energy that takes one electron out of that atom's core shell, with the other electrons relaxed and the nuclei held, as in the main line of an X-ray photoelectron spectrum (XPS). It counts from the clean face's vacuum level, with the substrate's own lines held where they are on the clean face, as spectra are aligned in practice. A measured spectrum counts from the sample's Fermi level, and so lies several eV lower, so it's the distances between the lines here, the substrate's included, that compare with one. A shift is this line less the other, so that a positive one is a higher binding energy. Its initial-state part is the change in the depth of the shell's Kohn–Sham level without a hole, and its final-state part is the rest, which is negative where the hole is better screened. Satellites, multiplets and vibrations are left out.", "method": "Plane-wave PAW DFT in VASP 6.6.1, in r²SCAN, HSE06 and PBEsol, all on that one structure, with a cutoff of 450 eV, real-space projectors, Gaussian smearing of 0.05 eV, the Γ point, and the Coulomb kernel cut off across the vacuum. The PAW files are O, Sn_d, H, Mo_sv and Cl_GW. Each energy is the difference of two self-consistent total energies, with and without the hole (ΔSCF). The hole is spherical and has no spin, and the rest of the core is frozen. The runs have no spin. The electron leaves the slab. Our own classical correction turns the thin slab, with a hole in every cell, into a thick solid with one hole. It treats the hole as a charge in a layered dielectric (after Komsa and Pasquarello, Phys. Rev. Lett. 110, 095505, 2013), whose permittivity is the slab's own answer to a field in r²SCAN. With a hole the bands' fillings are held, with few or no empty bands, so VASP's warnings of too few bands and of their order are expected. The energy is minimised until a step gains under 3 meV, or for at most 16 steps (twice, if those still gain over 30), in PBEsol from the ground state's orbitals, and then in each other functional from the last one's. That aims at the state which grows out of the ground state, though where the hole pulls an empty level down, electrons can drift into it. Charges are Bader's, from critic2, and count the hole's own. They're only a rough guide to a shift, since a hole makes its atom's basin swell, and the border between two atoms of one element moves easily. So a species' gain of Bader electrons overstates what the hole draws from the slab, most of all where its atom is bonded to the surface. A bond here is a distance within about 0.4 Å of the sum of two covalent radii.", "scale": "", "known_errors": "Our lab check was on OH, water and small molecules on oxides, half of them on TiO₂. r²SCAN missed 14 measured shifts between two lines of one element in one sample by 0.30 eV on average, or 11% of their mean size (HSE06 by 0.31 eV and PBEsol by 0.29 eV), and by 1.1 at most, and had the right sign in 14 of the 14 of 0.2 eV or more. It missed 4 distances between lines of unlike elements by 0.34 eV on average, or 0.16% (HSE06 by 0.26 eV and PBEsol by 0.53 eV), and by 0.5 at most. That met our own marks. It had no case like this one, with such a species on this sort of substrate, so these values' errors may be larger. A transition metal's own line in a compound is less sure: r²SCAN missed 6 measured shifts of Ti, Cr, Fe and Co between gases by 0.45 eV on average, or 18% (HSE06 by 0.30 eV). The scale of Mo and Sn is set in a metallic crystal, and carries over to other materials less well. On such scales r²SCAN's binding energies of gases were off from measurements by -0.1 to +0.1 eV for Sn, -1.2 to -0.3 eV for Ti, -1.1 to -0.3 eV for Cr, +0.3 to +0.4 eV for Fe and +0.2 to +0.9 eV for Co (at most 0.3%), and no other element was tested. A distance between such a line and another element's has that error too, and shifts between like compounds should be surer. On the molecules by which we chose the PAW files, r²SCAN's shifts differed on average from those of all-electron PySCF, whose whole core relaxes, by 0.17 eV for Mo (3%; 4 molecules; 0.04 eV in the final-state part alone), 0.09 eV for Cl (3%; 7 molecules; 0.03 eV in the final-state part alone), 0.03 eV for O (2%; 8 molecules; 0.05 eV in the final-state part alone) and 0.03 eV for Sn (1%; 5 molecules; 0.17 eV in the final-state part alone). In tests on a few insulators and semiconductors, a line moved by 0.03 eV on average and 0.16 at most with the holes twice as far apart, at the same coverage (21 holes, in PBEsol); by 0.03 eV on average and 0.10 at most with a thicker slab (9 holes, in PBEsol); by 0.01 eV on average and 0.08 at most with a finer k-mesh (15 holes, in PBEsol); by 0.03 eV on average and 0.13 at most with a cutoff of 600 eV and exact projectors (9 holes, in r²SCAN). Between our thin slabs of one compound, the distance of the substrate's own lines from each other varies by up to about 0.4 eV (0.7 in SrTiO₃). No shift of a surface species from a free molecule was checked against measurements, and such a one also has the error of the face's vacuum level. The lines are for this coverage, and include the field of the species in the other cells. In three PBEsol tests outside metals, a quarter of the coverage moved a line by 0.14 to 0.37 eV, or 14 to 27% of the species' change to the vacuum level. A line also depends on its structure: bonds 0.02 Å shorter moved one molecule's Hf 4f by 0.22 eV.", "substrate": {"about": "Its own lines are of a hole on one atom near the clean slab's middle, which is only 7 Å under its outermost atoms, moved by their initial-state shifts to the mean of that element's atoms there.", "binding_energy_eV": {"Sn 3d5/2": {"r²SCAN": 492.1, "HSE06": 492.29, "PBEsol": 491.76}, "O 1s": {"r²SCAN": 536.0, "HSE06": 536.03, "PBEsol": 535.94}}, "electronic_permittivity_in_the_slab's_middle_in_r²SCAN": 3.9, "change_of_the_vacuum_level_from_the_clean_face's_in_r²SCAN_eV": 0.66}, "lines": [{"line": "Mo 3d5/2", "atom": "Mo1", "which_is": "Mo in ClMoO2, bonded to 2 O and Cl, and to O of the surface", "atoms_like_it_with_itself": 1, "bond_lengths_ang": {"O": [1.68, 1.72], "Cl": [2.29], "surface O": [1.81]}, "height_over_the_clean_face's_outermost_heavy_atom_ang": 1.6, "doubt": "Its energy was slow to settle, probably as electrons drifted into a level that the hole pulls down. So every functional's value may include some or all of that transfer, and a measured line may be split, or lie higher. The functionals differ by over 1 eV, which is far more than usual.", "binding_energy_eV": {"r²SCAN": 237.56, "HSE06": 238.32, "PBEsol": 236.97}, "shifts": [{"from": "free MoO2Cl2's Mo bonded to 2 O and 2 Cl", "eV": {"r²SCAN": -2.06, "HSE06": -1.95, "PBEsol": -2.17}, "initial-state_part_in_r²SCAN_eV": -0.86, "final-state_part_in_r²SCAN_eV": -1.2}], "in_r²SCAN": {"bader_charge_without_and_with_the_hole_e": [2.58, 2.31], "species'_gain_of_bader_electrons_with_the_hole": 0.43, "correction_for_the_hole's_images_already_included_eV": 3.35}}, {"line": "Cl 2p3/2", "atom": "Cl2", "which_is": "Cl in ClMoO2, bonded to Mo", "atoms_like_it_with_itself": 1, "bond_lengths_ang": {"Mo": [2.29]}, "height_over_the_clean_face's_outermost_heavy_atom_ang": 2.7, "binding_energy_eV": {"r²SCAN": 204.28, "HSE06": 204.37, "PBEsol": 204.21}, "shifts": [{"from": "free MoO2Cl2's Cl bonded to Mo", "eV": {"r²SCAN": -2.27, "HSE06": -2.22, "PBEsol": -2.36}, "initial-state_part_in_r²SCAN_eV": -1.28, "final-state_part_in_r²SCAN_eV": -0.99}], "in_r²SCAN": {"bader_charge_without_and_with_the_hole_e": [-0.53, 0.12], "species'_gain_of_bader_electrons_with_the_hole": 0.22, "correction_for_the_hole's_images_already_included_eV": 3.47}}, {"line": "O 1s", "atom": "O3", "which_is": "O in ClMoO2, bonded to Mo", "atoms_like_it_with_itself": 2, "bond_lengths_ang": {"Mo": [1.72]}, "hydrogen_bonds": ["accepted from O, 1.71 Å from the H"], "height_over_the_clean_face's_outermost_heavy_atom_ang": 1.4, "binding_energy_eV": {"r²SCAN": 535.97, "HSE06": 536.02, "PBEsol": 535.97}, "shifts": [{"from": "the substrate's own line", "eV": {"r²SCAN": -0.03, "HSE06": -0.01, "PBEsol": 0.03}, "initial-state_part_in_r²SCAN_eV": -0.13, "final-state_part_in_r²SCAN_eV": 0.1}, {"from": "free MoO2Cl2's O bonded to Mo", "eV": {"r²SCAN": -2.42, "HSE06": -2.42, "PBEsol": -2.49}, "initial-state_part_in_r²SCAN_eV": -1.31, "final-state_part_in_r²SCAN_eV": -1.11}], "in_r²SCAN": {"bader_charge_without_and_with_the_hole_e": [-0.91, -0.58], "species'_gain_of_bader_electrons_with_the_hole": 0.28, "correction_for_the_hole's_images_already_included_eV": 3.35}}, {"line": "O 1s", "atom": "O4", "which_is": "surface O bonded to Sn, and to Mo of the species", "atoms_like_it_with_itself": 1, "bond_lengths_ang": {"Sn": [2.03], "species Mo": [1.81]}, "height_over_the_clean_face's_outermost_heavy_atom_ang": 0.1, "binding_energy_eV": {"r²SCAN": 536.07, "HSE06": 536.07, "PBEsol": 536.04}, "shifts": [{"from": "the substrate's own line", "eV": {"r²SCAN": 0.06, "HSE06": 0.04, "PBEsol": 0.1}, "initial-state_part_in_r²SCAN_eV": -0.06, "final-state_part_in_r²SCAN_eV": 0.12}], "in_r²SCAN": {"bader_charge_without_and_with_the_hole_e": [-1.11, -0.7], "correction_for_the_hole's_images_already_included_eV": 3.24}}], "agreement_of_the_functionals": {"shifts_whose_sign_they_agree_on": 3, "shifts_whose_sign_they_disagree_on": 0, "other_shifts_within_0.1_eV_of_zero_in_one_or_more": 2, "their_mean_span": "0.11 eV, or 8% of the shifts' mean size"}, "clean_face's_top_atoms'_binding_energies_in_r²SCAN_eV": ["O bonded to H and Sn, 0.0 Å deep: 536.67", "O bonded to H and 2 Sn, 0.7 Å deep: 537.29", "O bonded to 3 Sn, 1.8 Å deep: 536.32", "O bonded to 3 Sn, 2.2 Å deep: 536.01", "O bonded to 3 Sn, 3.3 Å deep: 536.24"], "structure": {"about": "In Å, with z along the outward normal. The atoms with lines are numbered, and the rest of the species and the slab's nearest atoms follow.", "cell_ang": [[11.709, 0.0, 0.0], [4.018, 10.997, 0.0], [0.0, 0.0, 28.0]], "atoms": ["Mo1 0.00 0.00 0.00", "Cl2 -0.52 -1.92 1.15", "O3 -1.27 1.15 -0.20", "O4 0.97 -0.07 -1.53", "O 1.07 0.73 1.07", "H -0.91 2.33 -1.39", "Sn 1.00 -0.05 -3.55", "H -2.96 0.14 -1.74", "O -0.97 2.75 -2.28", "O -1.76 -1.36 -1.55", "H -2.15 -2.07 -1.03", "H 3.05 1.62 -1.02", "O 0.44 -2.04 -3.48", "O 3.08 -0.19 -3.42", "O -1.04 0.16 -3.68", "O 1.52 1.94 -3.66", "O -3.48 0.80 -2.25", "O 3.42 2.33 -1.57", "O 3.01 -2.91 -2.26"]}, "run_times": ["the ground state of a slab in VASP, in PBEsol and then r²SCAN and then HSE06, with its answer to a field (183 atoms): 7,175 s on 16 vCPUs (AMD EPYC).", "a core hole of a slab in VASP, in PBEsol and then r²SCAN and then HSE06, 4 runs (183 atoms): 3,323 to 5,379 s each on 16 vCPUs (AMD EPYC, Intel Xeon)."]}